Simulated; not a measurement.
{"formula": "V6CoRh", "space_group": "Pm-3", "property": "Bader charges", "method": {"name": "r²SCAN, with Bader's analysis of the density", "program": "our DFT code", "known_error": "In our tests on over 100 crystals, our DFT code's and VASP's mean charges of an element differed by 0.01 e in the median, and by about 0.3 e at most, in perchlorates, where our DFT code's match a calculation with all the electrons."}, "notes": ["A Bader charge is not an oxidation state: in a salt it's usually smaller, and in an alloy it also counts how the atoms share the space.", "Our own script averages the atoms' charges, and gives any maximum of the density on a bond between two like atoms of a non-metal or metalloid to those atoms.", "Electrons between the atoms, as in an electride, count as an atom's unless the density has a maximum there.", "The remaining notes are on the crystal's structure and ground state.", "r²SCAN puts the magnetic metals Cr, Fe and Co too low in energy beside many of their compounds, so one that has been made can seem unstable, most of all where that element is among its competing phases."], "caution": "The crystal's structure or ground state is in some doubt; see the notes after the results.", "structure": {"cell": {"a": 4.686}, "sites": [["V", "6f", 0.2458, 0, 0.5], ["Co", "1a", 0, 0, 0], ["Rh", "1b", 0.5, 0.5, 0.5]], "relaxed_in": "r²SCAN", "starting_structure": "a calculated one from the Materials Project"}, "values": {"mean_charges_e": {"V": 0.6, "Co": -1.54, "Rh": -2.07}, "mean_basin_volumes_Å3": {"V": 11.1, "Co": 16.4, "Rh": 20.1}}, "ground_state": {"method": "r²SCAN", "program": "our DFT code", "energy_above_hull_meV_per_atom": 11, "magnetic_order": "antiferromagnetic", "kind_of_order_is_decided_in_this_method": false}, "notes_on_the_results": {"notes": ["The remaining notes are on the crystal's structure and ground state.", "The magnetic order is undecided, since the lowest states are too close to rank with confidence. Only some starts reach its moments, and DFT often gives such a metal moments that the real one lacks, so this one's may not be real."]}, "run_times": {"this_property": ["Our DFT code, r²SCAN single point with Bader charges, 2 runs (16 atoms, 432 k-points, spin-polarised): 62 to 83 s each on 16 vCPUs (AMD EPYC)."]}}